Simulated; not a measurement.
{"material": "amorphous SiO₂/largely crystalline HfO₂ with an oxide layer of 75% La and 25% Sn", "family": "dipole layers between amorphous silica and largely crystalline hafnia", "design": {"dopant": "Sn", "codopant": "La", "share": 75}, "added_cations_1e14_per_cm2": {"La": 5.44, "Sn": 1.81}, "method": "Learned potentials made this structure. NEP89 quenched the two films, and PET-MAD relaxed them, and then, with every mass set to 25 u, melted the middle of the stack at 5000 K, held it at 3200 K for 4.5 ps, cooled it to 1400 K in 9 ps and then to 100 K, and relaxed it. r²SCAN at 500 eV (PAW, Γ point, dipole correction) then relaxed it for up to 12 steps, towards 0.12 eV/Å. Atoms tagged 0 stayed where the potentials put them, and those tagged 2 moved as one body. The undoped stacks' and crystalline oxides' values were calculated beforehand in the DFT code, with the same PAW files. A threshold shift is the vacuum step of a blank, which is the same stack with a layer of HfO₂, less this stack's.", "check_against_measurements": "This method missed its check: for six elements, differences between mean shifts were 0.32 V off, where 0.25 was allowed and predicting no change gives 0.44. That supports a large change's direction, and not its size. The other quantities are unchecked. No measured shift was compared for Sn.", "limits": "There is no silicon channel, gate metal or fixed charge, and the layer was put at the interface by hand. The potentials have no explicit long-range electrostatics. PET-MAD's energies favour large dipoles more than r²SCAN's do, so it probably exaggerates differences between layers. The slab's free faces can set its gap. The melt's height is fixed by an assumed volume for each oxide, which the added thickness mostly repeats.", "note": "This is one small glass. Its step scatters from glass to glass by 0.6 to 1.2 V, depending on the layer, so only the mean of many is a prediction. A state's shares are as the DFT code divides it among the atoms, and another division would give other shares.", "zero_of_the_shifts": "The blank only adds HfO₂ to HfO₂, which should shift nothing, yet its vacuum step lies 0.26 ± 0.05 V from that of the stack with no layer, for an unknown cause. So the zero of these shifts is unsure by about that much, and those from the blank were mostly more negative than the measured ones.", "threshold_shift_of_all_cells_V": {"mean": -0.511, "standard_error": 0.065, "cells": 123, "mean_from_the_stack_with_no_layer": -0.237}, "r2SCAN": {"vacuum_step_hafnia_less_silica_eV": -0.659, "slab_gap_eV": 1.968, "highest_filled_state_shares": {"Si": 0.0, "O": 0.94, "Hf": 0.04, "Sn": 0.0, "La": 0.03}, "lowest_empty_state_shares": {"Si": 0.04, "O": 0.5, "Hf": 0.0, "Sn": 0.45, "La": 0.0}, "threshold_shift_V": -0.881, "largest_force_left_eV_per_angstrom": 0.632, "dopants": {"La": {"effective_coordination_number": 5.2, "oxygen_bond_angstrom": 2.399, "share_of_its_oxygens_on_Si": 0.46, "share_of_its_oxygens_on_Hf": 0.69}, "Sn": {"effective_coordination_number": 4.52, "oxygen_bond_angstrom": 1.998, "share_of_its_oxygens_on_Si": 0.78, "share_of_its_oxygens_on_Hf": 0.22}}, "Si_O_Si_bridges": 39, "oxygens_on_one_Si": 18, "O_O_bonds": 0}, "structure_from_the_learned_potentials": {"cell_angstrom": [10.5, 10.5, 30.0], "elements": "Si O Si O O O O Si Si Si O Si Si O O O O O Si O O O Si Si O O Si O O Si Si O Si O O O O O Si O O Si O O O O O Si Si O O O O Si Si O O O O O O Si Si O O O O Si O Si O O O Hf Hf O Hf Hf O Hf Hf O O O O O O O O O Hf Hf Hf O O O O O O O Hf Hf Hf Hf O O O O Hf O O O Hf O O Hf O O O O O Hf O O O O O Hf O O O O Hf O Hf Hf Hf Hf O O O O O Hf O O O Sn La O O O La La O O O O O La La O La Sn O", "tags": "111110010000110110011101010101100001001110000101001011000001110010111011222111211211211111222111121211121212111112122212112122121112111112111221111111111111111111111", "positions_angstrom": [[6.536, 6.782, 9.884], [0.773, 5.857, 11.228], [3.681, 6.375, 12.33], [1.345, 2.228, 13.945], [7.35, 0.209, 10.16], [4.228, 0.771, 6.147], [3.615, 0.023, 8.502], [0.189, 5.245, 9.844], [8.544, 1.323, 6.263], [1.654, 8.799, 6.768], [7.317, 7.693, 6.245], [6.32, 3.353, 6.3], [7.889, 4.275, 11.042], [7.169, 3.122, 10.14], [10.498, 6.438, 8.689], [6.978, 5.645, 10.954], [9.284, 4.57, 10.236], [3.289, 8.769, 6.598], [4.272, 9.977, 7.117], [8.766, 9.414, 11.973], [0.405, 8.37, 11.017], [7.646, 6.731, 16.652], [1.027, 1.058, 5.979], [5.797, 2.943, 9.334], [3.034, 5.487, 8.164], [4.864, 1.859, 10.072], [7.544, 6.204, 6.887], [0.482, 7.288, 13.561], [8.376, 9.32, 8.128], [4.282, 1.306, 11.472], [0.589, 2.419, 15.341], [3.107, 3.1, 7.274], [0.102, 6.146, 7.109], [7.594, 2.522, 5.715], [7.888, 10.376, 5.848], [0.464, 0.131, 12.432], [9.104, 5.886, 6.58], [1.35, 9.315, 8.309], [10.194, 9.773, 11.308], [9.886, 0.084, 9.926], [2.585, 7.576, 12.163], [2.081, 4.222, 7.809], [1.308, 1.248, 7.584], [0.946, 4.78, 6.801], [2.177, 1.953, 5.2], [4.137, 10.198, 11.539], [8.712, 1.345, 7.908], [7.279, 9.534, 11.341], [7.343, 9.203, 6.848], [6.665, 4.953, 6.307], [2.991, 2.104, 12.118], [1.139, 9.95, 5.72], [6.94, 8.201, 10.503], [4.044, 5.569, 9.46], [8.544, 0.18, 9.032], [5.803, 9.532, 7.239], [6.145, 2.661, 7.778], [0.892, 7.412, 6.459], [7.179, 6.339, 8.466], [8.001, 3.739, 12.536], [1.205, 4.075, 9.223], [0.981, 7.259, 12.036], [2.012, 0.276, 8.696], [4.918, 3.121, 5.462], [3.505, 5.45, 10.994], [10.025, 1.533, 5.618], [1.872, 0.882, 10.14], [8.866, 7.689, 17.232], [5.013, 4.326, 9.27], [3.613, 2.255, 5.973], [4.952, 6.904, 9.494], [6.482, 9.874, 12.694], [2.041, 9.662, 22.951], [9.046, 7.99, 24.081], [0.307, 5.554, 22.472], [0.311, 6.337, 20.52], [8.954, 2.593, 21.829], [9.05, 2.229, 17.489], [9.056, 4.564, 22.978], [3.861, 5.674, 18.457], [5.351, 7.983, 20.369], [7.297, 6.745, 24.209], [5.189, 9.605, 18.953], [7.279, 3.654, 21.431], [5.545, 1.598, 23.655], [3.778, 1.176, 17.733], [3.677, 9.024, 20.873], [9.617, 0.412, 18.014], [2.172, 1.951, 19.81], [8.227, 8.594, 18.427], [3.788, 0.263, 23.488], [7.289, 0.262, 23.499], [5.544, 7.999, 24.074], [2.684, 7.447, 18.595], [3.81, 3.647, 21.464], [5.6, 6.859, 18.721], [2.016, 9.979, 19.168], [3.799, 9.185, 24.791], [7.327, 1.144, 21.734], [9.047, 1.594, 23.671], [0.387, 0.712, 19.58], [2.284, 2.773, 17.627], [3.808, 0.499, 19.712], [3.807, 5.557, 22.471], [3.887, 6.221, 20.536], [2.046, 1.598, 23.653], [7.626, 6.056, 20.389], [2.036, 7.091, 22.274], [7.315, 5.65, 18.362], [3.673, 1.146, 21.711], [6.199, 3.707, 15.15], [1.798, 4.895, 18.284], [2.094, 2.663, 21.845], [5.557, 4.571, 22.968], [5.109, 8.415, 15.013], [0.286, 0.26, 23.498], [5.538, 7.09, 22.268], [3.797, 6.743, 24.212], [9.536, 6.578, 18.362], [0.292, 9.18, 24.799], [5.454, 1.707, 19.996], [5.285, 2.712, 16.844], [7.286, 9.183, 24.8], [8.735, 4.138, 18.328], [2.056, 4.568, 22.97], [0.297, 6.739, 24.218], [3.864, 6.205, 16.494], [7.312, 5.555, 22.471], [0.266, 3.797, 21.109], [3.192, 10.337, 14.249], [5.958, 4.618, 17.495], [5.546, 9.663, 22.939], [3.584, 1.81, 14.222], [10.486, 9.105, 20.317], [0.053, 4.747, 19.158], [8.967, 7.753, 20.254], [5.56, 2.621, 21.826], [2.043, 7.994, 24.08], [5.252, 1.28, 15.327], [3.958, 3.64, 18.335], [0.377, 1.189, 21.66], [9.05, 7.087, 22.273], [9.04, 9.658, 22.954], [1.956, 8.142, 20.256], [7.225, 8.728, 20.756], [2.052, 8.271, 15.788], [3.456, 5.546, 13.707], [4.647, 9.192, 13.22], [7.18, 2.102, 13.958], [5.185, 1.83, 12.769], [0.351, 2.719, 18.455], [0.827, 3.852, 16.056], [0.654, 9.596, 14.788], [5.642, 5.99, 15.073], [9.042, 1.806, 19.973], [9.788, 8.314, 16.133], [9.455, 2.103, 15.439], [5.039, 7.247, 12.566], [3.429, 3.104, 15.818], [3.849, 9.149, 16.794], [1.784, 6.03, 15.369], [1.325, 1.295, 16.306], [7.282, 0.256, 19.41], [0.985, 2.067, 11.626], [7.098, 1.834, 17.452]]}, "structure_after_r2SCAN": {"cell_angstrom": [10.5, 10.5, 30.0], "elements": "Si O Si O O O O Si Si Si O Si Si O O O O O Si O O O Si Si O O Si O O Si Si O Si O O O O O Si O O Si O O O O O Si Si O O O O Si Si O O O O O O Si Si O O O O Si O Si O O O Hf Hf O Hf Hf O Hf Hf O O O O O O O O O Hf Hf Hf O O O O O O O Hf Hf Hf Hf O O O O Hf O O O Hf O O Hf O O O O O Hf O O O O O Hf O O O O Hf O Hf Hf Hf Hf O O O O O Hf O O O Sn La O O O La La O O O O O La La O La Sn O", "tags": "111110010000110110011101010101100001001110000101001011000001110010111011222111211211211111222111121211121212111112122212112122121112111112111221111111111111111111111", "positions_angstrom": [[6.534, 6.773, 9.876], [0.857, 6.106, 11.149], [3.795, 6.31, 12.186], [0.524, 3.251, 12.91], [7.394, 0.223, 10.183], [4.228, 0.771, 6.147], [3.615, 0.023, 8.502], [0.243, 5.315, 9.88], [8.544, 1.323, 6.263], [1.654, 8.799, 6.768], [7.317, 7.693, 6.245], [6.32, 3.353, 6.3], [7.946, 4.293, 11.055], [7.273, 3.171, 10.076], [10.498, 6.438, 8.689], [7.048, 5.659, 10.936], [9.416, 4.563, 10.374], [3.289, 8.769, 6.598], [4.272, 9.977, 7.117], [8.872, 9.235, 11.824], [0.78, 8.714, 10.94], [7.733, 6.695, 16.32], [1.027, 1.058, 5.979], [5.87, 3.003, 9.324], [3.034, 5.487, 8.164], [4.9, 1.983, 10.115], [7.544, 6.204, 6.887], [0.743, 7.627, 13.419], [8.376, 9.32, 8.128], [4.452, 1.298, 11.5], [0.577, 2.866, 14.531], [3.107, 3.1, 7.274], [0.102, 6.146, 7.109], [7.594, 2.522, 5.715], [7.888, 10.376, 5.848], [0.282, 0.399, 12.402], [9.104, 5.886, 6.58], [1.35, 9.315, 8.309], [10.229, 9.862, 11.256], [9.919, 0.192, 9.895], [2.858, 7.642, 11.959], [2.081, 4.222, 7.809], [1.308, 1.248, 7.584], [0.946, 4.78, 6.801], [2.177, 1.953, 5.2], [4.264, 10.209, 11.402], [8.712, 1.345, 7.908], [7.356, 9.483, 11.284], [7.343, 9.203, 6.848], [6.665, 4.953, 6.307], [3.107, 2.029, 12.234], [1.139, 9.95, 5.72], [6.953, 8.217, 10.405], [4.079, 5.566, 9.408], [8.544, 0.18, 9.032], [5.803, 9.532, 7.239], [6.145, 2.661, 7.778], [0.892, 7.412, 6.459], [7.179, 6.339, 8.466], [7.99, 3.752, 12.539], [1.234, 4.087, 9.276], [1.22, 7.5, 11.914], [2.012, 0.276, 8.696], [4.918, 3.121, 5.462], [3.512, 5.332, 10.914], [10.025, 1.533, 5.618], [1.896, 1.03, 10.089], [8.925, 7.712, 16.842], [5.129, 4.401, 9.186], [3.613, 2.255, 5.973], [4.944, 6.922, 9.495], [6.585, 9.818, 12.632], [2.226, 9.721, 22.519], [9.232, 8.05, 23.649], [0.492, 5.613, 22.04], [0.514, 6.458, 20.095], [9.15, 2.648, 21.38], [9.305, 2.329, 17.182], [9.241, 4.624, 22.546], [4.061, 5.731, 18.143], [5.516, 8.08, 19.996], [7.482, 6.805, 23.777], [5.352, 9.745, 18.611], [7.471, 3.726, 20.95], [5.73, 1.658, 23.223], [3.692, 1.266, 17.3], [3.851, 9.113, 20.521], [10.24, 0.52, 17.344], [2.25, 1.964, 19.483], [8.369, 8.711, 17.995], [3.973, 0.322, 23.056], [7.474, 0.322, 23.067], [5.729, 8.058, 23.642], [2.926, 7.511, 18.315], [3.981, 3.716, 21.043], [5.775, 7.033, 18.304], [2.225, 10.002, 18.779], [3.984, 9.244, 24.359], [7.497, 1.243, 21.275], [9.232, 1.654, 23.239], [0.611, 0.688, 19.19], [2.468, 2.991, 17.119], [3.923, 0.592, 19.309], [3.992, 5.616, 22.039], [4.139, 6.265, 20.147], [2.231, 1.658, 23.221], [7.8, 6.162, 20.004], [2.221, 7.151, 21.842], [7.443, 5.693, 18.063], [3.945, 1.244, 21.274], [6.468, 3.622, 15.189], [1.944, 5.124, 17.729], [2.262, 2.737, 21.438], [5.742, 4.63, 22.536], [5.359, 8.255, 14.722], [0.471, 0.32, 23.066], [5.723, 7.15, 21.836], [3.982, 6.803, 23.78], [9.682, 6.69, 17.979], [0.478, 9.24, 24.367], [5.599, 1.9, 19.354], [5.496, 2.677, 16.88], [7.472, 9.243, 24.368], [8.917, 4.241, 17.948], [2.241, 4.628, 22.538], [0.482, 6.799, 23.786], [4.05, 6.339, 16.216], [7.497, 5.614, 22.039], [0.434, 3.894, 20.64], [3.422, 10.179, 14.093], [5.981, 4.624, 17.476], [5.731, 9.723, 22.507], [3.885, 1.627, 14.339], [10.637, 9.23, 19.926], [0.246, 4.897, 18.715], [9.142, 7.853, 19.859], [5.735, 2.71, 21.384], [2.228, 8.053, 23.648], [5.496, 1.139, 15.371], [3.95, 3.687, 18.161], [0.479, 1.293, 21.259], [9.235, 7.147, 21.841], [9.226, 9.717, 22.522], [2.126, 8.223, 19.908], [7.409, 8.812, 20.362], [2.114, 8.51, 15.84], [3.482, 5.582, 13.576], [4.747, 9.041, 12.996], [7.372, 2.042, 13.977], [5.338, 1.779, 12.785], [0.603, 2.953, 17.917], [0.996, 4.11, 15.455], [0.723, 9.827, 14.906], [5.753, 5.846, 14.762], [9.272, 1.828, 19.402], [9.8, 8.263, 15.68], [9.643, 2.283, 15.092], [5.217, 7.086, 12.347], [3.831, 3.256, 15.579], [4.202, 8.953, 16.555], [1.85, 6.33, 15.268], [1.721, 1.725, 14.886], [7.423, 0.307, 19.025], [1.269, 1.973, 11.647], [7.396, 1.802, 17.104]]}, "run_times": ["melt and quench of 2 cells with the learned potential PET-MAD, 64 runs (165 atoms): 2,073 to 5,273 s each on 4 vCPUs (AMD EPYC, Intel Xeon).", "r²SCAN relaxation, 128 runs (165 atoms): 131 to 2,076 s each on 16 vCPUs (AMD EPYC, Intel Xeon).", "HSE06 single point, 4 runs (165 atoms): 405 to 463 s each on 16 vCPUs (AMD EPYC)."]}